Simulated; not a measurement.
{"formula": "Ag2InSbS4", "space_group": "Pmn2_1", "property": "Mössbauer parameters", "of": {"nucleus": "121Sb"}, "method": {"name": "r²SCAN+rVV10", "program": "dft", "known_error": "In our tests its isomer shifts missed 16 measured ones by 0.5 mm/s on average, and its quadrupole couplings missed 83 measured ones of various elements, three of them Sb's, by 10% in the median."}, "notes": ["The parameters are for atoms at rest. Velocities are for the γ ray of 37.13 keV. The coupling is eQVzz, for the ground level's tabulated quadrupole moment Q of −543 mb (Stone, IAEA, INDC(NDS)-0833, 2021).", "The isomer shift is against InSb, from the density at the nucleus by a straight line that is fitted to the measured shifts of 16 sites. In our tests that line put InSb itself at +0.47 mm/s, and not at zero. How well it ranks similar crystals hasn't been tested.", "Spin–orbit coupling is left out, which can move the gradients at and beside In and Sb. In our tests it moved some heavy elements' by next to nothing, and Bi's in Bi₂Se₃ by over half.", "The remaining notes are on the crystal's structure and ground state.", "r²SCAN+rVV10 puts Cu's and Ag's filled d levels too high, so such a compound's gap is typically 0.6 to 1.1 eV too narrow, and can close."], "structure": {"cell": {"a": 9.41, "b": 6.481, "c": 6.256}, "sites": [["Ag", "4b", 0.2433, 0.1893, 0], ["In", "2a", 0, 0.3536, 0.4957], ["Sb", "2a", 0, 0.7341, 0.0232], ["S", "2a", 0, 0.3559, 0.0919], ["S", "2a", 0, 0.7183, 0.625], ["S", "4b", 0.2269, 0.1987, 0.5927]], "relaxed_in": "r²SCAN+rVV10", "starting_structure": "a calculated one from the Alexandria database"}, "values": {"sites": {"Sb": {"isomer_shift_mm_per_s": -5.29, "quadrupole_coupling_mm_per_s": 7.5, "Vzz_1e21_V_per_m2": -17.1, "asymmetry": 0.23, "Vzz_axis": "at 44° to its shortest bond (to S)"}}}, "ground_state": {"method": "r²SCAN+rVV10", "program": "dft", "energy_above_hull_meV_per_atom": 71, "magnetic_order": "none"}, "notes_on_the_results": {"notes": ["By Löwdin's projections, Sb's valence shell holds 1.81 s and 2.40 p electrons, of which the p orbital along the axis of Vzz holds 0.91 electrons, and the two across it 0.74 each on average. These counts move charge from anions to cations, so they compare only between sites with like neighbours, and to about 0.03 electron. In our tests an imbalance of under 0.2 electron followed the gradient poorly. In a few test crystals an s electron was worth about −19 mm/s of shift, and a p electron +1."]}, "run_times": {"this_property": ["r²SCAN+rVV10 single point with electric field gradients (16 atoms, 96 k-points): 49 s on 4 vCPUs (AMD EPYC).", "r²SCAN+rVV10 single point (16 atoms, 96 k-points): 58 s on 4 vCPUs (AMD EPYC).", "Together these used 7.1 vCPU-minutes."]}}